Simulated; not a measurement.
{"formula": "Zr2Al4C5", "space_group": "R-3m", "property": "electric field gradients and quadrupole couplings", "method": {"name": "r²SCAN", "program": "dft", "known_error": "In our tests on 74 crystals, 83 quadrupole couplings of various elements lay typically 10% from the measured ones, and within 25% four times in five, though small ones can be far off."}, "notes": ["The gradients are for atoms at rest. Vzz is the tensor's principal value of largest size. A coupling is the size of eQVzz/h, for the isotope's tabulated quadrupole moment Q (Stone, IAEA, INDC(NDS)-0833, 2021). A site's number counts its element's sites in the structure's order.", "At C1, C2 and C3, a coarser mesh of k-points may change the gradient by up to a quarter, or by 0.04 × 10²¹ V/m² where it is small.", "The remaining notes are on the crystal's structure and ground state.", "A measured crystal that otherwise matches it is reported with a distortion to a lower symmetry, which the calculated one lacks."], "caution": "Some of these results are doubtful; see the notes after them.", "structure": {"cell": {"a": 3.342, "c": 41.013}, "sites": [["Zr", "6c", 0, 0, 0.3665], ["Al", "6c", 0, 0, 0.0891], ["Al", "6c", 0, 0, 0.1891], ["C", "3a", 0, 0, 0], ["C", "6c", 0, 0, 0.1363], ["C", "6c", 0, 0, 0.2662]], "relaxed_in": "r²SCAN", "starting_structure": "a measured one from the Crystallography Open Database"}, "values": {"sites": {"Zr": {"Vzz_1e21_V_per_m2": null}, "Al1": {"Vzz_1e21_V_per_m2": -3.27, "asymmetry": 0.0, "Vzz_axis": "along c (towards a neighbouring C)", "isotope": "27Al", "quadrupole_coupling_size_MHz": 11.6, "highest_NQR_line_MHz": 3.48}, "Al2": {"Vzz_1e21_V_per_m2": 4.62, "asymmetry": 0.0, "Vzz_axis": "along c (towards a neighbouring C)", "isotope": "27Al", "quadrupole_coupling_size_MHz": 16.4, "highest_NQR_line_MHz": 4.91}, "C1": {"Vzz_1e21_V_per_m2": -0.19, "asymmetry": 0.0}, "C2": {"Vzz_1e21_V_per_m2": 1.12, "asymmetry": 0.0}, "C3": {"Vzz_1e21_V_per_m2": -0.25, "asymmetry": 0.0}}}, "ground_state": {"method": "r²SCAN", "program": "dft", "energy_above_hull_meV_per_atom": 28, "magnetic_order": "none"}, "notes_on_the_results": {"notes": ["In 10²¹ V/m², Vzz comes out as +0.1 (asymmetry 0.00) at Zr. That isn't given as a value, since it changes much with the k-points.", "By Löwdin's projections, Al1's p orbital along the axis of Vzz holds 0.59 electrons, and the two across it 0.51 each on average; Al2's p orbital along the axis of Vzz holds 0.45 electrons, and the two across it 0.53 each on average. These counts move charge from anions to cations, so they compare only between sites with like neighbours, and to about 0.03 electron. So small an imbalance says little about the gradient.", "The remaining notes are on the crystal's structure and ground state.", "The crystal's relaxation began in space group R3m with 11 atoms in the primitive cell, and ended within 0.03 Å of the higher symmetry of space group R-3m."]}, "run_times": {"this_property": ["r²SCAN single point with electric field gradients (11 atoms, 1,600 k-points): 5 s on 16 vCPUs (AMD EPYC).", "r²SCAN single point with electric field gradients (11 atoms, 675 k-points): 7 s on 4 vCPUs (AMD EPYC).", "r²SCAN single point (11 atoms, 675 k-points): 8 s on 4 vCPUs (AMD EPYC).", "Together these used 2.3 vCPU-minutes."]}}